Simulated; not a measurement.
{"material": "amorphous Zr₆₀B₂₅N₁₅", "family": "amorphous metals", "design": {"base": "Zr", "second": "N", "second_percent": 15, "third": "B", "third_percent": 25, "fourth": null, "fourth_percent": 0}, "nominal_atomic_percent": {"B": 25.0, "N": 15.0, "Zr": 60.0}, "method": "One cell of this glass, which learned potentials quenched from the melt and DFT then relaxed. One cell's values scatter about the glass's. Where there is nitrogen, springs keep its atoms from pairing while a cell is hot, so a real melt might lose that nitrogen as gas. So fast a quench leaves more disorder than a real glass has, and the composition may really crystallise or unmix. VASP then calculated the cells in r²SCAN at one k-point, without spin. A cell counts as relaxed if no force is over 0.15 eV/Å. For the moduli, our DFT code relaxed the atoms of this cell further, to a tolerance of 0.01 eV/Å, in r²SCAN at one k-point, at VASP's volume and with spin treated as in VASP. No atom moved by more than 0.03 Å. Our DFT code then relaxed the atoms again under each of six strains, at ±1%. A cell gives no moduli if an atom then moves by over 0.15 Å. One k-point is coarse for a metal, so a finer mesh could move the moduli either way. The moduli are Voigt's averages, an upper bound. Neighbours are counted within the mean of their solid-angle shells (but within 0.4 Å of the sum of their covalent radii for a pair with N, or of B or P with B, Si, P or Ge), and their means are over the atoms. The mean bond length averages each kind of bond's median. The formation energy is from the elements' crystals and molecules, whose runs had their own cutoff and k-meshes, with no correction.", "check_against_measurements": {"summary": "Against measurements on amorphous metals, this method's mean error, and its root-mean-square error in a change, were: density 3% high and 9% (31 cases); Young's modulus 9% low and 17% (58 cases, and 2 with no value). Over amorphous materials of all sorts, they were 1% high and 2% for 50 bond lengths, and 1% high and 13% for 53 coordination numbers. No formation energy or thermal conductivity was compared. Magnetisations were compared almost only for alloys rich in Fe, Co and Ni. The spins start parallel, so a dilute alloy can keep a moment here and really be no ferromagnet, as Co₄₅Y₅₅ did, with 0.12 T. Moduli for which DFT relaxed the atoms under strain, as here, weren't compared with measurements. In those that were, a learned potential proposed how the atoms shift, which relaxes them less fully, and so gives stiffer values. So this record's method is probably further below measured moduli, on average, than that comparison shows.", "properties": {"density": {"bar": "missed, with an error in a change of 9%, against a bar of 5.5% and 80% for predicting no change", "least_change_taken_as_resolved": "10%"}, "Young's modulus": {"bar": "unchecked", "least_change_taken_as_resolved": "22%"}}}, "atoms_in_the_cell": {"B": 25, "N": 15, "Zr": 60}, "density_g_per_cm3": 6.144, "youngs_modulus_gpa": 120.565, "mean_coordination": 10.68, "mean_bond_length_angstrom": 2.819, "formation_energy_ev_per_atom": -0.699, "bulk_modulus_gpa": 125.376, "shear_modulus_gpa": 44.996, "failures": [], "structure_from_the_learned_potential": {"cubic_cell_side_angstrom": 11.723, "positions_angstrom": {"B": [[3.787, 10.93, 6.636], [1.324, 3.41, 7.531], [2.183, 6.258, 8.475], [11.229, 2.748, 9.851], [0.991, 5.192, 7.554], [11.117, 3.115, 11.544], [8.623, 6.284, 1.904], [9.099, 5.62, 8.075], [4.391, 10.346, 3.07], [5.604, 11.494, 3.418], [10.046, 9.546, 8.409], [9.743, 6.012, 0.629], [5.446, 5.794, 7.667], [8.511, 4.604, 6.889], [10.976, 4.528, 0.777], [0.77, 2.215, 8.733], [3.7, 8.859, 3.499], [11.628, 7.28, 4.427], [7.912, 1.56, 0.937], [0.334, 2.484, 3.864], [2.63, 0.313, 6.391], [10.01, 7.17, 11.013], [6.722, 7.84, 4.391], [6.218, 6.896, 8.856], [6.555, 8.545, 8.265]], "N": [[10.639, 11.632, 2.751], [1.729, 10.297, 10.703], [6.816, 9.354, 1.277], [9.449, 9.81, 4.725], [5.987, 10.936, 10.382], [9.995, 1.678, 6.523], [2.101, 1.384, 0.853], [4.862, 1.274, 0.177], [4.263, 2.926, 5.947], [1.372, 9.317, 6.511], [2.735, 5.683, 4.893], [5.69, 1.275, 7.877], [2.349, 7.481, 0.888], [10.205, 11.643, 10.549], [7.253, 2.102, 5.381]], "Zr": [[2.471, 8.101, 10.418], [10.411, 6.155, 6.191], [11.128, 9.462, 3.005], [5.783, 8.714, 10.697], [4.374, 5.427, 9.794], [9.3, 3.27, 5.025], [6.007, 1.469, 9.972], [8.576, 3.903, 1.123], [9.054, 1.88, 10.544], [8.217, 10.685, 9.833], [7.889, 1.469, 7.343], [5.303, 9.549, 5.277], [10.353, 2.225, 2.22], [9.915, 0.185, 4.732], [2.076, 6.973, 3.145], [7.605, 10.111, 3.376], [10.683, 5.54, 2.927], [3.329, 2.593, 11.186], [4.636, 6.751, 5.022], [2.641, 2.066, 4.766], [10.562, 0.287, 8.342], [4.002, 4.247, 3.594], [3.906, 1.041, 2.154], [2.48, 9.548, 1.431], [5.608, 7.992, 2.299], [8.753, 8.474, 0.876], [0.328, 6.805, 0.436], [0.571, 0.916, 11.024], [11.588, 7.035, 8.9], [7.153, 6.055, 11.625], [0.505, 1.43, 6.234], [11.047, 9.274, 6.239], [9.044, 7.741, 4.109], [7.305, 6.755, 6.566], [1.386, 3.465, 1.696], [3.414, 1.792, 8.031], [9.955, 4.919, 10.267], [4.202, 7.944, 7.879], [1.804, 10.518, 8.157], [5.472, 10.822, 8.249], [2.242, 10.321, 4.821], [5.871, 3.204, 0.885], [5.301, 0.938, 5.66], [8.623, 7.724, 9.192], [6.204, 3.888, 6.012], [7.203, 1.644, 3.283], [11.265, 9.639, 10.614], [8.155, 9.802, 6.711], [9.621, 11.421, 0.938], [10.589, 3.535, 7.745], [6.351, 11.393, 0.811], [3.324, 4.705, 6.879], [7.035, 5.4, 3.38], [7.208, 4.49, 8.953], [3.678, 5.756, 0.774], [0.914, 0.482, 2.543], [3.668, 11.245, 10.819], [0.873, 4.49, 5.032], [1.312, 4.374, 9.921], [1.681, 7.267, 6.229]]}}, "structure_relaxed_by_dft": {"cubic_cell_side_angstrom": 11.718, "positions_angstrom": {"B": [[3.848, 10.768, 6.546], [1.254, 3.468, 7.543], [2.209, 6.338, 8.53], [11.218, 2.804, 9.867], [0.983, 5.258, 7.6], [11.142, 3.159, 11.537], [8.588, 6.302, 1.956], [9.062, 5.653, 8.091], [4.344, 10.312, 2.996], [5.557, 11.435, 3.358], [10.067, 9.489, 8.407], [9.721, 6.047, 0.678], [5.391, 5.869, 7.659], [8.487, 4.681, 6.832], [10.903, 4.51, 0.815], [0.78, 2.275, 8.789], [3.717, 8.803, 3.44], [11.618, 7.228, 4.366], [7.992, 1.527, 0.983], [0.18, 2.533, 3.866], [2.752, 0.292, 6.427], [10.096, 7.202, 11.021], [6.799, 7.834, 4.384], [6.161, 6.941, 8.858], [6.555, 8.593, 8.275]], "N": [[10.642, 11.545, 2.755], [1.72, 10.286, 10.651], [6.763, 9.363, 1.293], [9.52, 9.818, 4.7], [5.914, 10.961, 10.367], [9.985, 1.667, 6.522], [2.125, 1.334, 0.774], [4.856, 1.312, 0.128], [4.191, 2.992, 5.881], [1.444, 9.291, 6.553], [2.748, 5.657, 4.902], [5.631, 1.297, 7.796], [2.429, 7.436, 0.863], [10.235, 11.662, 10.489], [7.16, 2.182, 5.351]], "Zr": [[2.502, 8.073, 10.421], [10.399, 6.215, 6.221], [11.236, 9.438, 2.98], [5.77, 8.752, 10.708], [4.37, 5.46, 9.812], [9.258, 3.193, 5.074], [6.005, 1.482, 9.878], [8.475, 3.931, 1.173], [9.045, 1.862, 10.525], [8.192, 10.689, 9.785], [7.837, 1.227, 7.226], [5.384, 9.616, 5.153], [10.289, 2.187, 2.116], [10.07, 0.176, 4.76], [2.153, 6.926, 3.133], [7.737, 10.137, 3.324], [10.638, 5.368, 2.974], [3.305, 2.566, 11.082], [4.657, 6.77, 5.016], [2.523, 2.054, 4.746], [10.507, 0.231, 8.271], [4.047, 4.197, 3.73], [3.907, 1.011, 2.161], [2.416, 9.515, 1.392], [5.689, 7.893, 2.284], [8.69, 8.509, 0.801], [0.324, 6.827, 0.575], [0.549, 0.948, 11.003], [11.58, 7.096, 8.924], [7.14, 6.079, 11.62], [0.589, 1.397, 6.404], [11.108, 9.307, 6.249], [9.145, 7.776, 4.039], [7.283, 6.796, 6.588], [1.389, 3.453, 1.711], [3.428, 1.877, 8.01], [9.915, 4.961, 10.289], [4.156, 8.001, 7.811], [1.876, 10.538, 8.159], [5.422, 10.808, 8.239], [2.284, 10.284, 4.808], [5.858, 3.15, 0.848], [5.177, 0.945, 5.602], [8.609, 7.732, 9.226], [6.155, 3.84, 6.223], [7.151, 1.581, 3.296], [11.269, 9.613, 10.634], [8.227, 9.797, 6.699], [9.7, 11.372, 0.89], [10.472, 3.483, 7.766], [6.377, 11.394, 0.789], [3.299, 4.752, 6.921], [7.2, 5.397, 3.631], [7.194, 4.507, 9.037], [3.568, 5.63, 0.762], [0.924, 0.467, 2.456], [3.629, 11.269, 10.856], [0.842, 4.504, 5.109], [1.292, 4.444, 9.926], [1.658, 7.251, 6.194]]}}, "run_times": ["tight r²SCAN relaxation in our DFT code, 6 runs (100 atoms): 32 to 66 s each on 16 vCPUs (AMD EPYC, Intel Xeon).", "r²SCAN relaxations in our DFT code at a strain of each sign, 19 runs (100 atoms): 51 to 209 s each on 16 vCPUs (AMD EPYC, Intel Xeon)."]}